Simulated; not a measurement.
{"formula": "Ta2Rh2Pt", "space_group": "C2/m", "property": "electric field gradients and quadrupole couplings", "method": {"name": "r²SCAN", "program": "dft", "known_error": "These runs use's own PAW data, which differ from the ground state's."}, "notes": ["The gradients are for atoms at rest. Vzz is the tensor's principal value of largest size. A coupling is the size of eQVzz/h, for the isotope's tabulated quadrupole moment Q (Stone, IAEA, INDC(NDS)-0833, 2021).", "Spin–orbit coupling is left out, which can move the gradients at and beside Ta and Pt. In our tests it moved some heavy elements' by next to nothing, and Bi's in Bi₂Se₃ by over half.", "We haven't compared a gradient at Pt with measurement, so the known error doesn't cover it."], "caution": "Some of these results are doubtful; see the notes after them.", "structure": {"cell": {"a": 8.88, "b": 3.907, "c": 6.246, "beta": 134.06}, "sites": [["Ta", "4i", 0.42, 0, 0.2102], ["Rh", "4i", 0.1977, 0, 0.6099], ["Pt", "2a", 0, 0, 0]], "relaxed_in": "r²SCAN", "starting_structure": "a calculated one from the Alexandria database"}, "values": {"sites": {"Ta": {"Vzz_1e21_V_per_m2": 1.94, "asymmetry": 0.67, "isotope": "181Ta", "quadrupole_coupling_size_MHz": 149, "highest_NQR_line_MHz": 30.4}, "Rh": {"Vzz_1e21_V_per_m2": -3.25, "asymmetry": 0.07}, "Pt": {"Vzz_1e21_V_per_m2": -7.63, "asymmetry": 0.28, "Vzz_axis": "at 84° to its shortest bond (to Ta)"}}}, "ground_state": {"method": "r²SCAN", "program": "dft", "energy_above_hull_meV_per_atom": 86, "magnetic_order": "none"}, "notes_on_the_results": {"notes": ["By Löwdin's projections in the DFT code, Pt's d orbitals hold 8.85 electrons, and dxy + dx²−y² − (dxz + dyz)/2 − dz² is −0.06, with z along the axis of Vzz. These counts move charge from anions to cations, so they compare only between sites with like neighbours, and to about 0.03 electron. A positive imbalance makes Vzz more positive, but uneven p orbitals, which aren't counted, often outweigh it.", "The gradient at Pt is what is left of large parts that cancel.", "At Ta and Rh, a coarser mesh of k-points may change the gradient by up to a quarter, or by 0.04 × 10²¹ V/m² where it is small."]}, "run_times": {"this_property": ["r²SCAN single point with electric field gradients (5 atoms, 5,324 k-points): 4.3 min on 4 vCPUs (Intel Xeon).", "r²SCAN single point with electric field gradients on a coarser k-mesh as a check (5 atoms, 2,400 k-points): 2.5 min on 4 vCPUs (Intel Xeon).", "r²SCAN single point (5 atoms, 1,215 k-points): 54 s on 4 vCPUs (Intel Xeon).", "Together these used 31 vCPU-minutes."]}}